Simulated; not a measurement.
{"formula": "NdNiSn", "space_group": "Pnma", "property": "optical response and colour of a metal", "method": {"name": "r²SCAN", "program": "our DFT code", "known_error": "In our tests on 21 metals, its reflectance near 633 nm missed the measured one by 4 percentage points in the median, but by 19 to 28 in copper, TiN and AuAl₂, and in an earlier test by 38 in VN."}, "notes": ["The spectrum is that of independent particles, without local fields or spin–orbit coupling. The free electrons' damping isn't calculated, but taken as 0.1 eV. The transitions between bands are smeared by 0.1 eV, and their lifetimes, which would smooth peaks and dips, are left out.", "A reflectance is a flat surface's at normal incidence, and the colour is that of its mirror reflection in daylight. They and ε are means over polarisations. The film is free-standing and has that mean ε, and the sunlight is AM1.5G. The sphere is far smaller than the wavelength, and a value for a range is a mean over photon energy.", "The 4f electrons of Nd are held in the core, so every transition from or to them is missing.", "The lowest plasmon is taken as the first energy at which ε₁ rises through zero with an ε₂ under 2, or under 5 if that zero is sharp. The strongest peak of energy loss can lie far higher. Over 8 eV ε₁ often grazes zero, so the plasmon can be many eV wide, and another zero could have counted. Its energy hasn't been tested against measurement.", "The remaining notes are on the crystal's structure and ground state.", "Nd is calculated as trivalent, with its 4f electrons held in the core, so their moment and levels are left out. Its PAW file is pslibrary's, regenerated with an added f projector that was set by agreement with VASP.", "The ground state's values with spin–orbit coupling are our DFT code's without it, plus the changes that VASP finds in r²SCAN, since our DFT code can't add it with our PAW files that hold 4f electrons in the core."], "caution": "The crystal's structure or ground state is in some doubt; see the notes after the results.", "structure": {"cell": {"a": 7.492, "b": 4.571, "c": 7.597}, "sites": [["Nd", "4c", -0.021, 0.25, 0.1968], ["Ni", "4c", 0.1875, 0.25, 0.5824], ["Sn", "4c", 0.3153, 0.25, 0.9089]], "relaxed_in": "r²SCAN", "starting_structure": "a measured one from the Crystallography Open Database"}, "values": {"unscreened_plasma_energy_of_free_electrons_eV": 2.83, "least_unscreened_plasma_energy_over_polarisations_eV": 2.47, "polarisation_of_plasmon_and_onset": "along b", "lowest_plasmon_eV": 13.92, "interband_onset_eV": null, "reflectance_percent": {"450 nm": 44, "550 nm": 42, "633 nm": 46, "650 nm": 47}, "permittivity_at_633_nm": {"ε1": 2.6, "ε2": 15}, "interband_ε2": {"0.5 eV": 36, "0.75 eV": 23, "1 eV": 24, "1.25 eV": 21, "1.5 eV": 17, "2 eV": 14, "3 eV": 14, "5 eV": 9.5}, "colour_CIELAB": {"L*": 72, "a*": 2, "b*": -2, "C*": 2}, "sunlight_absorbed_by_an_opaque_piece_percent": 51, "daylight_through_a_10_nm_film_percent": 32, "width_of_hyperbolic_range_eV": 0.0, "absorption_of_a_small_sphere_in_water_um2_per_um3": {"400 to 700 nm": 14, "700 to 1350 nm": 6.7}, "mean_interband_ε2_from_800_to_2500_nm": 22}, "ground_state": {"method": "r²SCAN", "program": "our DFT code", "energy_above_hull_meV_per_atom": 0, "magnetic_order_without_4f_moments": "none"}, "notes_on_the_results": {"notes": ["The free electrons' plasma energy is 2.83 eV (2.5 along a, 3.4 along b and 2.5 along c). The plasmon is given for light polarised along b, where the crystal conducts best. That polarisation's ε₁ first rises through zero at 0.96 eV, but with an ε₂ of 20 that is too damped to count as a plasmon. The lowest zero that is sharp, or has little loss, is the plasmon at 13.92 eV.", "For light polarised along b, the ε₂ of the transitions between bands is already over 1 at 0.3 eV, the lowest energy that is looked at, so no onset is given. A clear window, in which it stays under 1 just above the plasmon, is looked for only where the plasmon lies under 5 eV.", "At 633 nm, by axis, ε is −0.23 + 13i along a, 7.3 + 11i along b and 0.72 + 20i along c. Depending on the polarisation, it reflects 47% along a, 38% along b and 53% along c, a contrast of 15 points.", "The absorption of a small sphere of it in water has no strong, clear peak between 0.5 and 5 eV, but rises to 54 μm² per μm³ by 5 eV. The sphere's plasmon needs ε₁ near −3.5 and a small ε₂.", "From 3.63 eV to 4.70 eV, ε₁ is negative for one polarisation and positive for another, and that is the widest of several such stretches. But to count as hyperbolic it has to be larger in size than ε₂ in both, and no such range is 0.05 eV wide. Within that stretch it comes nearest at 4.46 eV, where ε is 1.4 + 9.3i along a, 0.66 + 12i along b and −1.5 + 9.8i along c.", "The remaining notes are on the crystal's structure and ground state.", "Learned potentials relaxed some other structures of this formula and put them higher, and DFT didn't calculate them, so one may still be lower."]}, "run_times": {"this_property": ["Our DFT code, r²SCAN single point with independent-particle optics (12 atoms, 224 k-points, 114 empty bands): 62 min on 4 vCPUs (AMD EPYC)."]}}